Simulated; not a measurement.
{"formula": "Sc4BSe3", "space_group": "Cmmm", "property": "optical response and colour of a metal", "method": {"name": "r²SCAN", "program": "dft", "known_error": "In our tests on 21 metals, its reflectance near 633 nm missed the measured one by 4 percentage points in the median, but by 19 to 28 in copper, TiN and AuAl₂, and in an earlier test by 38 in VN."}, "notes": ["The spectrum is that of independent particles, without local fields or spin–orbit coupling. The free electrons' damping isn't calculated, but taken as 0.1 eV. The transitions between bands are smeared by 0.1 eV, and their lifetimes, which would smooth peaks and dips, are left out.", "A reflectance is a flat surface's at normal incidence, and the colour is that of its mirror reflection in daylight. They and ε are means over polarisations. The film is free-standing and has that mean ε, and the sunlight is AM1.5G. The sphere is far smaller than the wavelength, and a value for a range is a mean over photon energy. The dip is the lowest clear local minimum from 390 to 750 nm, and its place is only rough.", "The lowest plasmon is taken as the first energy at which ε₁ rises through zero with an ε₂ under 2, or under 5 if that zero is sharp. The strongest peak of energy loss can lie far higher. Over 8 eV ε₁ often grazes zero, so the plasmon can be many eV wide, and another zero could have counted. Its energy hasn't been tested against measurement."], "structure": {"cell": {"a": 7.661, "b": 10.724, "c": 3.73}, "sites": [["Sc", "4g", 0.2844, 0, 0], ["Sc", "4j", 0, 0.2762, 0.5], ["B", "2c", 0.5, 0, 0.5], ["Se", "2d", 0, 0, 0.5], ["Se", "4e", 0.25, 0.25, 0]], "relaxed_in": "r²SCAN", "starting_structure": "a calculated one from the Alexandria database"}, "values": {"unscreened_plasma_energy_of_free_electrons_eV": 3.32, "least_unscreened_plasma_energy_over_polarisations_eV": 2.97, "polarisation_of_plasmon_and_onset": "along c", "lowest_plasmon_eV": 18.14, "interband_onset_eV": null, "reflectance_percent": {"450 nm": 29, "550 nm": 29, "633 nm": 34, "650 nm": 35}, "permittivity_at_633_nm": {"ε1": 3.4, "ε2": 8.8}, "dip_in_reflectance": {"wavelength_nm": 420, "reflectance_percent": 28}, "interband_ε2": {"0.5 eV": 5.3, "0.75 eV": 2.2, "1 eV": 5.9, "1.25 eV": 10, "1.5 eV": 13, "2 eV": 8.4, "3 eV": 6.2, "5 eV": 9.0}, "colour_CIELAB": {"L*": 62, "a*": 5, "b*": 2, "C*": 6}, "sunlight_absorbed_by_an_opaque_piece_percent": 63, "daylight_through_a_10_nm_film_percent": 50, "width_of_hyperbolic_range_eV": 0.01, "absorption_of_a_small_sphere_in_water_um2_per_um3": {"400 to 700 nm": 16, "700 to 1350 nm": 7.3}, "mean_interband_ε2_from_800_to_2500_nm": 7.1}, "ground_state": {"method": "r²SCAN", "program": "dft", "energy_above_hull_meV_per_atom": 32, "magnetic_order": "none"}, "notes_on_the_results": {"notes": ["The free electrons' plasma energy is 3.32 eV (3.4 along a, 3.0 along b and 3.6 along c). The plasmon is given for light polarised along c, where the crystal conducts best. That polarisation's ε₁ first rises through zero at 0.88 eV, but with an ε₂ of 6.7 that is too damped to count as a plasmon. The lowest zero that is sharp, or has little loss, is the plasmon at 18.14 eV. By axis, the lowest plasmons are: 0.88 eV along a, 0.71 eV along b and none under 8 eV (a zero at 0.88 eV is too damped) along c.", "Up to 8 eV, the mean ε₂ of the transitions between bands has local peaks of 14 at 1.5 eV and 9.1 at 4.9 eV. For light polarised along c, the ε₂ of the transitions between bands is already over 1 at 0.3 eV, the lowest energy that is looked at, so no onset is given. A clear window, in which it stays under 1 just above the plasmon, is looked for only where the plasmon lies under 5 eV.", "At 633 nm, depending on the polarisation, it reflects 37% along a, 37% along b and 29% along c, a contrast of 8 points.", "Between 0.5 and 5 eV, a small sphere of it in water absorbs with its most prominent peak at 0.81 eV, where its cross-section for each volume is 15 μm² per μm³ and ε is −3.1 + 3.4i for the polarisation that absorbs most. By 5 eV that cross-section has risen further, to 40. The sphere's plasmon needs ε₁ near −3.5 and a small ε₂.", "From 6.34 eV to 6.69 eV, ε₁ is negative for one polarisation and positive for another, and that is the widest of several such stretches. But to count as hyperbolic it has to be larger in size than ε₂ in both, and no such range is 0.05 eV wide. Within that stretch it comes nearest at 6.64 eV, where ε is 0.13 + 5.1i along a, −0.26 + 4.4i along b and 0.30 + 5.2i along c."]}, "run_times": {"this_property": ["r²SCAN single point with independent-particle optics (8 atoms, 384 k-points, 192-point k-mesh for the optics, 114 bands, k·p interpolation between the k-points): 61 s on 4 vCPUs (AMD EPYC)."]}}